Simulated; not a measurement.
{"formula": "Eu5Ru2O12", "space_group": "C2/m", "property": "Mössbauer parameters", "of": {"nucleus": "151Eu"}, "method": {"name": "r²SCAN", "program": "dft", "known_error": "In our tests its isomer shifts missed 26 measured ones by 1.3 mm/s on average, of a range of 14."}, "notes": ["The parameters are for atoms at rest. Velocities are for the γ ray of 21.54 keV. The coupling is eQVzz, for the ground level's tabulated quadrupole moment Q of +903 mb (Stone, IAEA, INDC(NDS)-0833, 2021). A site's number counts its element's sites in the structure's order.", "The isomer shift is against EuF₃, from the density at the nucleus by a straight line that is fitted to the measured shifts of 26 sites. It spreads the shifts of Eu(II) about half as widely again as they are measured. For Eu(III) it has held only in oxides and a fluoride. Beside Cl and Br, r²SCAN left that ion partly divalent, and its shift 4 mm/s too low. We haven't compared this nucleus's calculated couplings with measured ones.", "Spin–orbit coupling is left out, which can move the gradients at and beside Eu. In our tests it moved some heavy elements' by next to nothing, and Bi's in Bi₂Se₃ by over half.", "The gradients are those of the magnetic state, whose order, uneven filling of the orbitals or slight distortion can give a site a gradient or an asymmetry that the structure's symmetry forbids.", "The line was fitted to shifts from −13.6 to +0.8 mm/s, so one outside that range may be further off.", "The remaining notes are on the crystal's structure and ground state.", "r²SCAN puts Eu's filled 4f levels too high, which narrows the gap of a compound of divalent Eu or closes it, and its volume can be 5% too small. It also binds trivalent Eu too weakly, by about 0.6 eV for each Eu atom beyond its usual error, in our test against measurement.", "Beside the open 4f shell of trivalent Ce, Eu or Yb, the gap in r²SCAN usually opens at the 4f levels, and was 4 to 8 times too narrow in our tests on five oxides.", "r²SCAN can choose the wrong magnetic order, or give one to a crystal that really has none."], "caution": "The crystal's structure or ground state is in some doubt; see the notes after the results.", "structure": {"cell": {"a": 12.561, "b": 5.849, "c": 7.495, "beta": 107.53}, "sites": [["Eu", "2a", 0, 0, 0], ["Eu", "4i", 0.3061, 0, 0.1427], ["Eu", "4i", 0.3112, 0, 0.6693], ["Ru", "4h", 0, 0.2357, 0.5], ["O", "4i", 0.0006, 0, 0.6878], ["O", "4i", 0.4993, 0, 0.3248], ["O", "8j", 0.1542, 0.2503, 0.0761], ["O", "8j", 0.1605, 0.2573, 0.5797]], "relaxed_in": "r²SCAN", "starting_structure": "a calculated one from the Open Quantum Materials Database"}, "values": {"sites": {"Eu1": {"isomer_shift_mm_per_s": 0.8, "quadrupole_coupling_mm_per_s": null}, "Eu2": {"isomer_shift_mm_per_s": 1.6, "quadrupole_coupling_mm_per_s": null}, "Eu3": {"isomer_shift_mm_per_s": 1.2, "quadrupole_coupling_mm_per_s": null}}, "mean_isomer_shift_mm_per_s": 1.3}, "ground_state": {"method": "r²SCAN", "program": "dft", "energy_above_hull_meV_per_atom": 0, "magnetic_order": "antiferromagnetic"}, "notes_on_the_results": {"notes": ["At Eu1 the calculation gives a quadrupole coupling eQVzz of +18.71 mm/s, from Vzz = +14.9 at 87° to its shortest bond (to O) and η = 0.43, with Vzz in 10²¹ V/m².", "At Eu2 the calculation gives a quadrupole coupling eQVzz of −5.77 mm/s, from Vzz = −4.59 at 38° to its shortest bond (to O) and η = 0.78, with Vzz in 10²¹ V/m².", "At Eu3 the calculation gives a quadrupole coupling eQVzz of −4.43 mm/s, from Vzz = −3.53 at 53° to its shortest bond (to O) and η = 0.30, with Vzz in 10²¹ V/m².", "No quadrupole coupling is given as a value, since the f shell isn't half full, and this calculation can't be relied on for which of its orbitals are filled.", "No hyperfine field is given, since in our tests at Eu and Gd its contact part was 3 to 8 times the whole measured field.", "The remaining notes are on the crystal's structure and ground state.", "Its Eu has a moment of about 6 μB, which marks it as trivalent, or nearly so. The real trivalent ion has no moment in its ground state, since its orbital moment, which is left out here, cancels its spin. r²SCAN also puts its one empty majority-spin 4f level at or just above the Fermi level, which closes any real gap or makes it far too narrow.", "In its magnetic order, a distortion strains the crystal by up to 0.7% and shifts atoms by up to 0.03 Å, which is averaged out in the structure that is given.", "The ground state leaves out spin–orbit coupling, which is strong on Ru, and can change or remove the moments, and with them the order and any gap."]}, "run_times": {"this_property": ["r²SCAN single point with electric field gradients (38 atoms, 120 k-points, spin-polarised): 5.7 min on 16 vCPUs (AMD EPYC)."]}}